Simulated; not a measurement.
{"formula": "Sc2CF2", "space_group": "P-3m1", "property": "phonon spectrum", "method": {"name": "harmonic phonons by finite displacements in r²SCAN+rVV10", "program": "The DFT code for the forces and phonopy 4.13 for the interpolation, with our own scripts for the force constants and sums", "known_error": "In our tests of r²SCAN on insulators without moments, the highest optical frequency at Γ, without any longitudinal shift, was typically 1.3% from the measured one (91 crystals) and the entropy at 298 K 1.2% (62), with nine in ten within about 6 and 4%, but one soft polar mode was 30% too low."}, "notes": ["The force constants are from frozen waves at 8 distinct wavevectors, on a superlattice that is at least 12 Å across.", "The LO–TO splitting is from Born charges and ε∞ found by perturbation theory with r²SCAN.", "The optical frequencies at Γ are without the shift of the longitudinal modes.", "The sums over the modes are given whether or not the crystal survives to each temperature, and leave out anharmonicity and thermal expansion.", "An instability between the calculated wavevectors could be missed, as could a weak one to a uniform strain.", "The Debye temperature is that of a Debye spectrum with the same mean frequency, and can lie far from the usual one, which rests on the sound waves.", "The remaining notes are on the crystal's structure and ground state.", "The gap in r²SCAN+rVV10 is typically 20 to 30% too narrow, by our tests."], "caution": "Some of these results are doubtful; see the notes after them.", "structure": {"cell": {"a": 3.302, "c": 6.435}, "sites": [["Sc", "2d", "1/3", "2/3", 0.1954], ["C", "1a", 0, 0, 0], ["F", "2d", "1/3", "2/3", 0.6367]], "relaxed_in": "r²SCAN+rVV10", "starting_structure": "a calculated one from the Open Quantum Materials Database"}, "values": {"has_imaginary_modes": false, "highest_frequency_cm-1": 704, "optical_frequencies_at_gamma_cm-1": [192, 192, 259, 259, 268, 298, 323, 323, 438, 438, 491, 660], "highest_longitudinal_frequency_at_gamma_cm-1": 704, "frequencies_at_zone_boundary_cm-1": {"A": [70, 86, 86, 169, 169, 267, 290, 290, 295, 295, 441, 441, 448, 477, 704], "M": [171, 191, 219, 226, 256, 260, 280, 294, 321, 342, 383, 436, 452, 533, 659], "L": [201, 202, 202, 204, 254, 267, 268, 311, 319, 353, 364, 436, 452, 536, 656]}, "dispersion_cm-1": {"(ζ, 0, 0)": {"ζ = 0": [0, 0, 0, 192, 192, 259, 268, 298, 323, 323, 326, 438, 491, 660, 678], "ζ = 1/8*": [63, 76, 123, 196, 202, 261, 278, 284, 317, 322, 342, 443, 473, 644, 681], "ζ = 1/4": [125, 132, 208, 211, 227, 255, 261, 298, 317, 321, 366, 438, 452, 604, 674], "ζ = 3/8*": [166, 172, 216, 222, 247, 257, 278, 301, 321, 327, 384, 424, 454, 556, 663], "ζ = 1/2": [171, 191, 219, 226, 256, 260, 280, 294, 321, 342, 383, 436, 452, 533, 659]}, "(ζ, ζ, 0)": {"ζ = 0": [0, 0, 0, 192, 192, 259, 268, 298, 323, 323, 326, 438, 491, 660, 678], "ζ = 1/6*": [142, 152, 216, 228, 231, 259, 260, 293, 324, 333, 356, 428, 473, 593, 660], "ζ = 1/4": [189, 194, 206, 247, 259, 267, 289, 300, 329, 345, 359, 404, 521, 553, 637], "ζ = 1/3*": [200, 207, 207, 261, 261, 265, 300, 300, 331, 364, 373, 373, 517, 602, 602], "ζ = 1/2": [171, 191, 219, 226, 256, 260, 280, 294, 321, 342, 383, 436, 452, 533, 659]}, "(0, 0, ζ)": {"ζ = 0": [0, 0, 0, 192, 192, 259, 259, 298, 323, 323, 420, 438, 438, 491, 704], "ζ = 1/8*": [25, 30, 30, 189, 189, 262, 262, 293, 321, 321, 424, 439, 439, 490, 704], "ζ = 1/4*": [48, 57, 57, 182, 182, 270, 270, 282, 314, 314, 433, 440, 440, 486, 704], "ζ = 3/8*": [64, 78, 78, 173, 173, 272, 280, 280, 304, 304, 441, 441, 443, 480, 704], "ζ = 1/2": [70, 86, 86, 169, 169, 267, 290, 290, 295, 295, 441, 441, 448, 477, 704]}}, "density_of_states": {"bin_width_cm-1": 40, "percent_of_modes": [1, 1, 2, 3, 9, 12, 18, 13, 9, 6, 5, 5, 2, 4, 2, 3, 5, 0]}, "mean_frequency_cm-1": 331, "mean_frequency_by_element_cm-1": {"Sc": 264, "C": 542, "F": 292}, "debye_temperature_of_the_mean_frequency_K": 634, "widest_gap_cm-1": 0, "zero_point_energy_meV_per_atom": 61.5, "vibrational_free_energy_meV_per_atom": {"50 K": 61, "100 K": 60, "200 K": 53, "298 K": 37, "600 K": -47, "1000 K": -216}, "vibrational_entropy_J_per_K_mol_atoms": {"50 K": 0.6, "100 K": 3.3, "200 K": 11.4, "298 K": 18.6, "600 K": 34.0, "1000 K": 46.3}, "isochoric_heat_capacity_J_per_K_mol_atoms": {"50 K": 1.5, "100 K": 7.2, "200 K": 16.0, "298 K": 20.0, "600 K": 23.5, "1000 K": 24.4}, "isochoric_specific_heat_at_298_K_J_per_g_K": 0.713, "mean_on_site_force_constant_N_per_m": {"Sc": 211, "C": 218, "F": 103}, "rms_displacement_along_one_axis_at_298_K_Å": null, "rms_displacement_along_one_axis_at_0_K_Å": null, "rms_displacement_by_axis_at_298_K_Å": null}, "ground_state": {"method": "r²SCAN+rVV10", "program": "dft", "energy_above_hull_meV_per_atom": 0, "magnetic_order": "none"}, "notes_on_the_results": {"notes": ["No mode is imaginary at the wavevectors that were calculated. Between them the interpolation dips to 7i cm⁻¹ in a few modes, which is probably its own error.", "The zone's boundary is listed only where a wave doubles the cell. The softest mode there has 70% of its kinetic energy on Sc and 21% on F, and moves the atoms mostly along c.", "The spectrum has no gap wider than 6 cm⁻¹.", "The displacements are unsettled and may be far off, and the sums at 50 to 200 K are less sure than the rest, since they rest on the longest waves, which the interpolation makes too soft.", "The dispersion's lines are in the reciprocal axes of the conventional cell, and run from Γ up to the wave that doubles the primitive cell. A point with * is interpolated, which is least sure for the lowest branches, and can make a real mode imaginary. At ζ = 0 the longitudinal modes have their shift for that direction. Here the interpolation may well make the lowest modes too soft."]}, "run_times": {"this_property": ["r²SCAN+rVV10 single point, 7 runs (5 atoms, 576 k-points): 7 to 23 s each on 4 vCPUs (AMD EPYC), summing to 1.9 min.", "r²SCAN+rVV10 single point, 33 runs: from 8 s (10 atoms, 288 k-points) to 60 s (20 atoms, 144 k-points) on 16 vCPUs (AMD EPYC), summing to 11 min.", "r²SCAN DFPT permittivity and Born charges with their ground state (5 atoms, 288 k-points, further k-points of its own for the field's response): 26 s on 4 vCPUs (AMD EPYC).", "phonopy, phonon spectrum and thermal properties from given force constants (5 atoms): 3 s on 4 vCPUs (AMD EPYC).", "phonopy, phonon density of states from given force constants (5 atoms): 2 s on 4 vCPUs (AMD EPYC).", "phonopy, phonon dispersion from given force constants (5 atoms): 2 s on 4 vCPUs (AMD EPYC).", "Together these used 3.2 vCPU-hours."]}}